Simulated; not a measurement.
{"material": "amorphous Si₄₄B₃₅Al₂₁ oxide", "family": "silicate glasses and oxynitrides", "design": {"base": "Si", "second": "Al", "second_percent": 21, "third": "B", "third_percent": 35, "fourth": null, "fourth_percent": 0, "nitrogen": 0}, "nominal_atomic_percent": {"Al": 7.72, "B": 12.87, "O": 63.24, "Si": 16.18}, "method": "One cell of this glass, which learned potentials quenched from the melt and DFT then relaxed. One cell's values scatter about the glass's. Springs kept the hot anions from pairing. So fast a quench leaves more disorder than a real glass has, and the composition may really crystallise or unmix. VASP then calculated the cells in r²SCAN+rVV10 at one k-point, without spin. A cell counts as relaxed if no force is over 0.15 eV/Å. A learned potential proposes how the ions follow a strain or a field, and directions in which it slides are pinned. That can leave one cell's modulus a fifth too high. The moduli are Voigt's averages, an upper bound. Neighbours are counted within 1.32 times the cation's usual distance to its three nearest anions, and their means are over the cations. The mean bond length averages each kind of bond's median. The formation energy is from the elements' crystals and molecules, whose runs had their own cutoff and k-meshes, with no correction. The electrons' responses are plain r²SCAN's. The spectrum is of independent electrons on a finer mesh, with the empty bands raised by HSE06's shift. Tauc's line is fitted where α is 30,000 to 200,000 per cm, and no gap is given where it ends well below the cells' lowest transitions. The index is at 633 nm, from ε∞ in a finite field, with that spectrum's dispersion.", "check_against_measurements": {"summary": "Against measurements on dense films and bulk glasses of oxides and oxynitrides, this method's mean error, and its root-mean-square error in a change, were: density 1% low and 5% (45 cases); Young's modulus 18% low and 21% (29 cases); index 1% high and 3% (34 cases); dielectric constant κ 3% low and 37% (76 cases); Tauc gap 13% low and 23% (31 cases, and 1 with no value). Over amorphous materials of all sorts, they were 1% high and 2% for 50 bond lengths, and 1% high and 13% for 53 coordination numbers. No formation energy or thermal conductivity was compared.", "properties": {"density": {"bar": "met", "least_change_taken_as_resolved": "12%"}, "Young's modulus": {"bar": "missed, with an error in a change of 21% (23% among films), against a bar of 11% and 64% for predicting no change", "least_change_taken_as_resolved": "26%"}, "refractive index": {"bar": "missed, with an error in a change of 4.1% among films, against a bar of 3.5% and 19% for predicting no change", "least_change_taken_as_resolved": "7%"}, "dielectric constant κ": {"bar": "missed, with an error in a change of 37% (45% among films), against a bar of 15% and 90% for predicting no change", "least_change_taken_as_resolved": "57%"}, "Tauc gap": {"bar": "missed, with an error in a change of 23%, against a bar of 9% and 39% for predicting no change", "least_change_taken_as_resolved": "26%"}, "mean bond length": {"bar": "missed, with an error in a change of 2.7% among films, against a bar of 2% and 22% for predicting no change", "least_change_taken_as_resolved": "4%"}, "mean coordination number": {"bar": "missed, with an error in a change of 13% (15% among films), against a bar of 10% and 69% for predicting no change", "least_change_taken_as_resolved": "17%"}}}, "atoms_in_the_cell": {"Al": 7, "B": 13, "O": 62, "Si": 16}, "density_g_per_cm3": 2.188, "youngs_modulus_gpa": 60.754, "mean_coordination": 3.75, "mean_bond_length_angstrom": 1.576, "formation_energy_ev_per_atom": -2.837, "static_dielectric_constant": 4.169, "refractive_index": 1.485, "tauc_gap_ev": 7.297, "bulk_modulus_gpa": 31.658, "shear_modulus_gpa": 25.74, "electronic_dielectric_constant": 2.181, "hse06_gap_between_levels_at_gamma_ev": 6.247, "failures": [], "structure_from_the_learned_potential": {"cubic_cell_side_angstrom": 11.112, "positions_angstrom": {"Al": [[4.737, 2.666, 7.48], [1.988, 6.463, 6.078], [10.731, 7.14, 7.307], [6.626, 4.21, 8.423], [2.735, 3.434, 10.048], [0.311, 10.634, 0.875], [2.966, 9.518, 10.417]], "B": [[8.681, 0.509, 1.442], [2.803, 4.476, 1.209], [1.399, 6.183, 3.359], [0.276, 4.291, 6.58], [8.741, 5.837, 8.951], [9.315, 9.658, 2.75], [5.559, 8.709, 10.624], [8.29, 8.043, 9.702], [10.396, 9.3, 9.701], [10.869, 2.898, 9.475], [0.544, 4.208, 2.312], [1.876, 2.755, 7.841], [6.935, 4.506, 1.482]], "O": [[3.478, 5.767, 6.518], [1.117, 3.163, 9.194], [9.835, 7.677, 5.954], [8.332, 8.877, 2.211], [7.668, 8.546, 8.615], [1.864, 6.823, 4.433], [9.398, 8.519, 10.268], [1.884, 1.384, 7.575], [10.282, 3.431, 10.576], [4.813, 8.379, 4.551], [9.875, 6.422, 8.635], [6.229, 3.779, 2.408], [6.847, 8.894, 0.061], [3.188, 4.751, 11.055], [6.298, 2.488, 8.582], [5.022, 4.913, 4.464], [3.09, 8.833, 2.606], [0.568, 9.187, 1.818], [1.381, 7.765, 7.132], [6.05, 9.214, 6.728], [10.168, 2.18, 8.55], [5.802, 4.94, 9.701], [7.149, 11.106, 8.246], [2.41, 9.645, 8.783], [3.064, 2.033, 10.946], [0.798, 4.931, 3.448], [2.845, 1.305, 2.349], [1.201, 10.271, 6.474], [5.957, 6.65, 6.185], [1.488, 6.73, 2.114], [9.706, 10.807, 1.975], [6.435, 5.722, 1.022], [8.241, 4.727, 8.428], [8.983, 1.705, 0.959], [0.618, 1.263, 1.002], [9.691, 9.551, 4.039], [7.409, 0.039, 1.407], [7.499, 8.231, 4.776], [5.508, 1.38, 6.587], [2.385, 8.116, 0.135], [2.261, 10.721, 0.376], [5.522, 4.226, 6.975], [10.884, 8.941, 8.417], [0.448, 5.646, 6.571], [8.131, 4.116, 0.937], [8.24, 1.917, 6.782], [7.894, 6.621, 9.954], [1.5, 4.007, 1.361], [2.189, 1.151, 4.944], [8.578, 9.889, 6.458], [4.705, 9.69, 10.469], [5.318, 7.398, 10.298], [10.144, 3.752, 6.455], [1.404, 3.546, 6.774], [10.794, 1.237, 6.095], [3.653, 4.472, 2.288], [5.666, 9.396, 2.334], [10.397, 3.706, 2.12], [3.279, 3.15, 8.325], [10.884, 10.329, 10.351], [4.203, 10.872, 3.962], [4.386, 2.47, 3.972]], "Si": [[4.927, 5.429, 5.981], [4.804, 3.877, 3.24], [7.371, 9.69, 7.52], [6.871, 1.376, 7.478], [8.947, 8.797, 5.284], [9.834, 2.227, 6.951], [2.226, 1.164, 0.867], [7.028, 9.569, 1.529], [1.875, 8.245, 1.649], [9.499, 3.22, 0.88], [1.3, 9.287, 7.749], [3.399, 1.162, 3.832], [4.384, 9.384, 3.339], [6.065, 8.125, 5.521], [6.277, 6.151, 10.588], [1.249, 0.76, 6.215]]}}, "structure_relaxed_by_dft": {"cubic_cell_side_angstrom": 11.036, "positions_angstrom": {"Al": [[4.721, 2.646, 7.406], [1.955, 6.436, 6.099], [10.643, 7.096, 7.37], [6.603, 4.194, 8.361], [2.709, 3.463, 9.926], [0.321, 10.586, 0.893], [2.938, 9.48, 10.357]], "B": [[8.636, 0.479, 1.384], [2.783, 4.453, 1.206], [1.369, 6.137, 3.381], [0.262, 4.26, 6.509], [8.658, 5.889, 9.002], [9.324, 9.554, 2.714], [5.484, 8.583, 10.498], [7.991, 8.159, 9.865], [10.257, 9.294, 9.672], [10.779, 2.887, 9.358], [0.522, 4.166, 2.325], [1.863, 2.742, 7.728], [6.885, 4.444, 1.507]], "O": [[3.456, 5.745, 6.494], [1.096, 3.183, 9.064], [9.801, 7.586, 5.954], [8.363, 8.747, 2.137], [7.501, 8.465, 8.597], [1.803, 6.803, 4.453], [9.214, 8.618, 10.26], [1.869, 1.362, 7.491], [10.199, 3.41, 10.468], [4.818, 8.301, 4.459], [9.826, 6.442, 8.744], [6.227, 3.692, 2.445], [6.889, 8.745, 10.947], [3.136, 4.761, 10.969], [6.283, 2.473, 8.503], [4.997, 4.942, 4.424], [3.082, 8.757, 2.544], [0.54, 9.116, 1.827], [1.379, 7.706, 7.184], [6.001, 9.216, 6.634], [10.083, 2.149, 8.442], [5.733, 4.837, 9.663], [7.124, 11.034, 8.226], [2.385, 9.662, 8.738], [3.018, 2.043, 10.805], [0.773, 4.881, 3.476], [2.899, 1.388, 2.309], [1.161, 10.164, 6.415], [5.936, 6.638, 6.181], [1.481, 6.657, 2.119], [9.662, 10.737, 1.964], [6.324, 5.649, 1.085], [8.178, 4.797, 8.402], [8.899, 1.684, 0.911], [0.623, 1.288, 1.035], [9.662, 9.458, 4.014], [7.379, 10.992, 1.295], [7.483, 8.174, 4.727], [5.457, 1.334, 6.531], [2.324, 8.063, 0.1], [2.272, 10.661, 0.429], [5.507, 4.203, 6.912], [10.766, 8.906, 8.396], [0.44, 5.606, 6.624], [8.061, 4.093, 0.899], [8.175, 1.871, 6.656], [7.773, 6.602, 10.003], [1.484, 3.974, 1.378], [2.225, 1.046, 4.87], [8.548, 9.798, 6.451], [4.696, 9.613, 10.38], [5.198, 7.277, 10.301], [10.052, 3.729, 6.362], [1.394, 3.495, 6.628], [10.728, 1.218, 5.974], [3.654, 4.422, 2.268], [5.666, 9.18, 2.168], [10.298, 3.676, 2.112], [3.259, 3.146, 8.218], [10.815, 10.316, 10.296], [4.297, 10.796, 3.794], [4.384, 2.468, 4.023]], "Si": [[4.907, 5.421, 5.952], [4.793, 3.854, 3.247], [7.314, 9.612, 7.496], [6.832, 1.346, 7.406], [8.929, 8.714, 5.276], [9.759, 2.193, 6.836], [2.227, 1.203, 0.86], [7.06, 9.411, 1.444], [1.844, 8.168, 1.628], [9.427, 3.196, 0.847], [1.263, 9.244, 7.735], [3.444, 1.144, 3.782], [4.411, 9.278, 3.227], [6.047, 8.088, 5.469], [6.198, 6.041, 10.563], [1.249, 0.72, 6.129]]}}, "run_times": ["melt and quench on the learned potential PET-MAD-S 1.6 (with VASP's single points, to correct its pressure), 6 runs (98 to 103 atoms): 4,295 to 6,177 s each on 4 vCPUs (AMD EPYC, Intel Xeon).", "r²SCAN+rVV10 relaxation in VASP, 6 runs (98 to 103 atoms): 375 to 843 s each on 16 vCPUs (AMD EPYC, Intel Xeon).", "r²SCAN response to a field in VASP, 4 runs (98 atoms): 517 to 1,448 s each on 16 vCPUs (AMD EPYC, Intel Xeon).", "r²SCAN response to a field in VASP (again, by damped steps, as the Born charges had missed their sum rule), 3 runs (98 atoms): 1,721 to 3,617 s each on 16 vCPUs (AMD EPYC).", "r²SCAN+rVV10 force constants in VASP, 4 runs (98 atoms): 549 to 908 s each on 16 vCPUs (AMD EPYC).", "r²SCAN+rVV10 elastic constants in VASP, 6 runs (98 to 103 atoms): 648 to 1,411 s each on 16 vCPUs (AMD EPYC, Intel Xeon).", "HSE06 levels in VASP, 4 runs (98 atoms): 121 to 149 s each on 16 vCPUs (AMD EPYC, Intel Xeon).", "r²SCAN optical spectrum in VASP, 4 runs (98 atoms): 313 to 621 s each on 16 vCPUs (AMD EPYC, Intel Xeon)."]}